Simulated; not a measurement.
{"formula": "K2PbNpSe4", "space_group": "P2/m", "property": "altermagnetism and spin splitting", "method": {"name": "r²SCAN+rVV10", "program": "dft", "known_error": "Its classing of a given order agreed with a second analysis for all 137 antiferromagnets in our tests, so it is as sure as the calculated order and structure."}, "notes": ["These values belong to the calculated collinear order, which may well not be the real one, and another order would have others.", "The values leave out spin–orbit coupling.", "The remaining notes are on the crystal's structure and ground state.", "A partly filled 5f shell has several states in r²SCAN, and a calculation can end in one that is up to 0.1 eV per atom above the lowest, with another gap and another ranking of the magnetic orders.", "The moments on neptunium are the spins alone, without the orbital moment, which opposes the spin and is usually as large or larger. The real moments on neptunium, and their order, may be quite different, or they may vanish.", "r²SCAN puts the filled 5f levels of neptunium too high and the empty ones too low, so the real gap may be much wider than r²SCAN's.", "r²SCAN+rVV10 can choose the wrong magnetic order, or give one to a crystal that really has none."], "caution": "The crystal's structure or ground state is in some doubt; see the notes after the results.", "structure": {"cell": {"a": 7.55, "b": 4.294, "c": 7.855, "beta": 107.81}, "sites": [["K", "1a", 0, 0, 0], ["K", "1e", 0.5, 0.5, 0], ["Pb", "1f", 0, 0.5, 0.5], ["Np", "1g", 0.5, 0, 0.5], ["Se", "2m", 0.2628, 0, 0.7125], ["Se", "2n", 0.2806, 0.5, 0.2917]], "relaxed_in": "r²SCAN+rVV10", "starting_structure": "a calculated one from the Alexandria database"}, "values": {"is_altermagnet": false, "largest_spin_moment_within_a_sphere_μB": 3.08}, "ground_state": {"method": "r²SCAN+rVV10", "program": "dft", "energy_above_hull_meV_per_atom": 0, "magnetic_order": "antiferromagnetic", "kind_of_order_is_decided_in_this_method": false}, "notes_on_the_results": {"notes": ["In the calculated order, spins are parallel out to 4.29 Å, and opposed in all of the Np–Np pairs at 7.55 Å and in all at 7.86 Å. The real crystal's pattern can be another.", "It isn't an altermagnet, since a translation takes one spin's atoms to the other's, which makes the two spins' bands the same at every k-point. None of the orders that were searched is one.", "The remaining notes are on the crystal's structure and ground state.", "The magnetic order is undecided, since the lowest states are too close to rank with confidence.", "The gap depends on the order: in r²SCAN+rVV10 and on the same k-points, another state, with a net moment of 3.0 μB per formula unit, has a gap that is 0.10 eV narrower."]}}